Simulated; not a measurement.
{"material": "amorphous Ge₀.₇Si₀.₃O₂ on Ge₇Sn", "family": "amorphous insulators on silicon, germanium and other cubic channels", "design": {"channel": "Ge7Sn", "host": "Ge", "guest": "Si", "share": 0.3, "nitrogen": 0}, "what": "one periodic stack of amorphous Ge₀.₇Si₀.₃O₂ and Ge₇Sn(001), with two interfaces", "formula": "Sn12Ge111O116Si15", "method": "A stack is periodic, with two abrupt interfaces on Ge₇Sn(001), and has no native oxide, interlayer, hydrogen or fixed charge. The insulator has just enough extra anions to take the electrons of the faces' cut bonds. The channel is an unstrained, ordered cell of eight atoms, and not a random alloy. The insulator was melted and quenched between the faces by the learned potential PET-MAD, with every mass set to 25 u, under restraints that keep the channel whole, its back bonds free of anions, the anions apart and the film unpolarised. Then r²SCAN relaxed it for up to about eight steps at one k-point, with the channel's inner planes held, and lined up the two sides by the potentials at their atoms. The insulator's edges are medians over 6 cells of the glass alone, which PET-MAD quenched and r²SCAN relaxed. They are from PBE0 with 1/ε∞ of exact exchange, in one snapshot of PET-MAD's zero-point and 300 K vibrations. The channel's edges are HSE06's at r²SCAN's lattice, with the valence edge raised as spin–orbit coupling raises r²SCAN's. The code is our DFT code, but for the channel's lattice and spin–orbit shift and the glass's ε∞, which are VASP's.", "check_against_measurements": {"summary": "This method failed its check, against internal photoemission from one group on 12 channels and photoemission from seven groups on silicon. Between channels, a change in the insulator's conduction edge over the channel's valence edge was 0.68 eV off (root mean square), where 0.5 was allowed and predicting no change gives 0.70. A change of insulator was 0.69 eV off for electrons, against 0.64, and 0.87 for holes, against 0.92. Without silica, both were about twice as far off as predicting no change. Against internal photoemission, the conduction edges of insulators other than silica lay 0.5 eV too low on silicon, on average, and 0.5 eV too high on germanium. Barriers for holes were 0.7 eV too high on average, and Al₂O₃'s and HfO₂'s on silicon 0.9 to 2.3 eV too high. Nine of the alloy channels weren't compared, SiGe among them. The channel's gap, which the barrier for electrons subtracts, is unchecked, as are the density, the permittivity and the bonds.", "properties": {}}, "caveats": ["The potential feels no long-range field, and it sets where the ions near the interface end up, and so the interface's dipole. Melting eight pairs again in r²SCAN moved their mean barriers by up to 0.7 eV, and the standard errors leave that out.", "A stack has a gap if r²SCAN gives it over 0.3 eV at its one k-point. The others are averaged in, and the mean is unsound if they are the majority.", "By our own rule, a cell is partly crystallised if its cations' strongest Bragg peak is over half a perfect crystal's. Glassy ones have 0.15 to 0.4 of it, and some lie between.", "The hybrid's gaps of these glasses can miss those of real films by about 2 eV either way. Silica's is 9.9 eV against a measured 8.9 (Afanas'ev and Stesmans, 2000)."], "caution": "Some of these results are doubtful; see the notes after them.", "this_stack": {"electron_barrier_ev": 2.355, "hole_barrier_ev": 5.073, "r2scan_gap_at_one_k_point_ev": 0.167}, "mean_of_all_stacks": {"electron_barrier_ev": 2.435, "hole_barrier_ev": 4.993, "percent_with_a_gap": 50.0}, "partly_crystallised": false, "strongest_bragg_peak_of_the_cations": 0.204, "mean_atom_of_the_channel_faces": {"bonds_to_insulator_anions": 2.188, "bonds_to_insulator_cations": 0.0, "bonds_along_the_face": 0.0, "share_with_under_four_bonds": 0.125}, "largest_force_left_ev_angstrom": 0.302, "quench_ps": 13.8, "structure_from_learned_potential": {"lattice_angstrom": [[11.592, 0.0, 0.0], [0.0, 11.592, 0.0], [0.0, 0.0, 36.093]], "sites_fractional": [["Ge", 0.0446, 0.0412, 0.4068], ["Ge", 0.2092, 0.2874, 0.4106], ["Ge", 0.9942, 0.5218, 0.3923], ["Ge", 0.2096, 0.7233, 0.4047], ["Ge", 0.5694, 0.0039, 0.3991], ["Ge", 0.7304, 0.2379, 0.3944], ["Ge", 0.474, 0.4202, 0.4011], ["Ge", 0.8142, 0.6984, 0.4307], ["Ge", 0.1161, 0.3835, 0.3565], ["Sn", 0.3943, 0.1204, 0.3672], ["Ge", 0.1238, 0.8808, 0.3665], ["Sn", 0.3851, 0.6179, 0.3709], ["Ge", 0.6154, 0.3606, 0.3545], ["Sn", 0.8892, 0.1235, 0.3615], ["Ge", 0.6534, 0.8608, 0.3551], ["Sn", 0.8119, 0.6818, 0.3595], ["Ge", 0.0056, 0.2534, 0.3187], ["Ge", 0.2476, 0.9983, 0.3245], ["Ge", 0.9997, 0.7589, 0.324], ["Ge", 0.256, 0.5026, 0.3222], ["Ge", 0.4951, 0.2432, 0.3169], ["Ge", 0.7551, 0.0017, 0.3184], ["Ge", 0.5022, 0.7509, 0.3225], ["Ge", 0.7416, 0.4982, 0.3221], ["Ge", 0.125, 0.125, 0.2824], ["Ge", 0.375, 0.375, 0.2824], ["Ge", 0.125, 0.625, 0.2824], ["Ge", 0.375, 0.875, 0.2824], ["Ge", 0.625, 0.125, 0.2824], ["Ge", 0.875, 0.375, 0.2824], ["Ge", 0.625, 0.625, 0.2824], ["Ge", 0.875, 0.875, 0.2824], ["Ge", 0.0041, 0.9959, 0.2435], ["Ge", 0.2459, 0.2541, 0.2435], ["Ge", 0.0041, 0.4959, 0.2435], ["Ge", 0.2459, 0.7541, 0.2435], ["Ge", 0.5041, 0.9959, 0.2435], ["Ge", 0.7459, 0.2541, 0.2435], ["Ge", 0.5041, 0.4959, 0.2435], ["Ge", 0.7459, 0.7541, 0.2435], ["Ge", 0.125, 0.375, 0.2021], ["Sn", 0.375, 0.125, 0.2021], ["Ge", 0.125, 0.875, 0.2021], ["Sn", 0.375, 0.625, 0.2021], ["Ge", 0.625, 0.375, 0.2021], ["Sn", 0.875, 0.125, 0.2021], ["Ge", 0.625, 0.875, 0.2021], ["Sn", 0.875, 0.625, 0.2021], ["Ge", 0.0041, 0.2541, 0.1606], ["Ge", 0.2459, 0.9959, 0.1606], ["Ge", 0.0041, 0.7541, 0.1606], ["Ge", 0.2459, 0.4959, 0.1606], ["Ge", 0.5041, 0.2541, 0.1606], ["Ge", 0.7459, 0.9959, 0.1606], ["Ge", 0.5041, 0.7541, 0.1606], ["Ge", 0.7459, 0.4959, 0.1606], ["Ge", 0.125, 0.125, 0.1218], ["Ge", 0.375, 0.375, 0.1218], ["Ge", 0.125, 0.625, 0.1218], ["Ge", 0.375, 0.875, 0.1218], ["Ge", 0.625, 0.125, 0.1218], ["Ge", 0.875, 0.375, 0.1218], ["Ge", 0.625, 0.625, 0.1218], ["Ge", 0.875, 0.875, 0.1218], ["Ge", 0.9995, 0.0014, 0.083], ["Ge", 0.2545, 0.2515, 0.0825], ["Ge", 0.9941, 0.5048, 0.0853], ["Ge", 0.2509, 0.7578, 0.0784], ["Ge", 0.4994, 0.0011, 0.0819], ["Ge", 0.7433, 0.2576, 0.0823], ["Ge", 0.5089, 0.4971, 0.0784], ["Ge", 0.7428, 0.7562, 0.0794], ["Ge", 0.1232, 0.3839, 0.0497], ["Sn", 0.3479, 0.0982, 0.0377], ["Ge", 0.1252, 0.8966, 0.0401], ["Sn", 0.4023, 0.6474, 0.0321], ["Ge", 0.6333, 0.3722, 0.0358], ["Sn", 0.8698, 0.1285, 0.0404], ["Ge", 0.6255, 0.8923, 0.0375], ["Sn", 0.8512, 0.6011, 0.0385], ["Ge", 0.0101, 0.2686, 0.0075], ["Ge", 0.1477, 0.041, 0.9823], ["Ge", 0.0152, 0.7354, 0.012], ["Ge", 0.1776, 0.5103, 0.9973], ["Ge", 0.5053, 0.2217, 0.0026], ["Ge", 0.7265, 0.0313, 0.9936], ["Ge", 0.5107, 0.7991, 0.9845], ["Ge", 0.7977, 0.4388, 0.9788], ["O", 0.4726, 0.174, 0.5617], ["O", 0.9341, 0.7817, 0.9726], ["O", 0.8993, 0.2403, 0.7497], ["O", 0.9347, 0.8162, 0.6222], ["O", 0.1582, 0.446, 0.5968], ["O", 0.3109, 0.5048, 0.7696], ["Ge", 0.1679, 0.4966, 0.7559], ["Si", 0.7651, 0.5874, 0.713], ["Ge", 0.9559, 0.4841, 0.866], ["Ge", 0.6541, 0.7818, 0.6682], ["O", 0.1986, 0.7391, 0.5286], ["O", 0.5249, 0.9784, 0.7927], ["O", 0.3211, 0.6879, 0.8594], ["Ge", 0.8875, 0.9199, 0.4762], ["Ge", 0.1783, 0.0537, 0.7628], ["O", 0.4492, 0.6813, 0.7941], ["Ge", 0.9307, 0.9032, 0.9446], ["O", 0.87, 0.2791, 0.6238], ["O", 0.2223, 0.6776, 0.6054], ["Ge", 0.0252, 0.9332, 0.6252], ["Ge", 0.6352, 0.359, 0.6869], ["O", 0.4468, 0.6795, 0.5255], ["Si", 0.1899, 0.2087, 0.6883], ["O", 0.0866, 0.2174, 0.6586], ["Si", 0.6345, 0.0379, 0.8134], ["O", 0.1391, 0.522, 0.7077], ["O", 0.631, 0.9838, 0.9032], ["Ge", 0.7033, 0.4363, 0.4552], ["O", 0.5417, 0.79, 0.8586], ["O", 0.6547, 0.3765, 0.8734], ["O", 0.3347, 0.5167, 0.6514], ["O", 0.3614, 0.2519, 0.4945], ["O", 0.08, 0.1218, 0.7931], ["Ge", 0.4597, 0.6735, 0.8429], ["O", 0.7119, 0.1038, 0.7814], ["Ge", 0.3654, 0.1364, 0.6365], ["Si", 0.3469, 0.9549, 0.926], ["O", 0.8985, 0.5745, 0.7005], ["O", 0.7376, 0.384, 0.4992], ["O", 0.9739, 0.8478, 0.9015], ["O", 0.278, 0.7946, 0.6859], ["O", 0.4015, 0.2974, 0.9718], ["Ge", 0.7842, 0.8158, 0.612], ["O", 0.1354, 0.9265, 0.7424], ["Si", 0.7391, 0.2928, 0.6078], ["O", 0.5548, 0.428, 0.4438], ["Si", 0.0387, 0.7362, 0.8842], ["O", 0.6102, 0.1246, 0.9791], ["O", 0.1297, 0.5967, 0.392], ["O", 0.4869, 0.3657, 0.6958], ["O", 0.9489, 0.6389, 0.8697], ["O", 0.7765, 0.8276, 0.5639], ["Ge", 0.028, 0.6221, 0.7188], ["Ge", 0.2527, 0.8213, 0.8565], ["O", 0.7986, 0.9751, 0.9534], ["O", 0.8027, 0.9942, 0.509], ["O", 0.9824, 0.4249, 0.5518], ["O", 0.7113, 0.9369, 0.8334], ["O", 0.4931, 0.5291, 0.8507], ["O", 0.3747, 0.8689, 0.4875], ["Ge", 0.4382, 0.5323, 0.5334], ["Ge", 0.7129, 0.6653, 0.9301], ["O", 0.075, 0.2404, 0.5804], ["O", 0.2077, 0.3596, 0.4541], ["O", 0.6019, 0.9867, 0.5663], ["O", 0.7215, 0.9057, 0.647], ["O", 0.2933, 0.1163, 0.6792], ["O", 0.124, 0.8926, 0.5844], ["O", 0.7507, 0.3309, 0.9456], ["O", 0.2568, 0.8863, 0.8995], ["O", 0.1855, 0.3523, 0.5284], ["Si", 0.2739, 0.3607, 0.4939], ["Si", 0.1035, 0.3673, 0.5641], ["O", 0.1431, 0.6587, 0.9964], ["O", 0.6009, 0.8608, 0.5037], ["Ge", 0.6635, 0.8663, 0.8749], ["O", 0.0271, 0.5842, 0.4972], ["O", 0.1077, 0.954, 0.6642], ["O", 0.3927, 0.8705, 0.7472], ["O", 0.258, 0.069, 0.6096], ["O", 0.9675, 0.7017, 0.4348], ["O", 0.316, 0.8944, 0.8183], ["O", 0.1342, 0.6718, 0.9113], ["O", 0.8106, 0.5664, 0.9488], ["O", 0.6903, 0.4975, 0.6888], ["O", 0.0345, 0.0084, 0.9517], ["Ge", 0.0541, 0.7159, 0.4749], ["Ge", 0.398, 0.1356, 0.5214], ["O", 0.9395, 0.3806, 0.9815], ["Ge", 0.7481, 0.2313, 0.759], ["O", 0.5457, 0.4555, 0.9414], ["Si", 0.6734, 0.4826, 0.7828], ["O", 0.3513, 0.4776, 0.4979], ["O", 0.5009, 0.0801, 0.6263], ["O", 0.132, 0.1672, 0.7284], ["O", 0.1895, 0.7354, 0.4541], ["Ge", 0.6262, 0.3433, 0.92], ["O", 0.5222, 0.9191, 0.4366], ["O", 0.3669, 0.2801, 0.4002], ["O", 0.7584, 0.5543, 0.756], ["O", 0.9701, 0.0153, 0.4495], ["O", 0.1093, 0.7899, 0.848], ["O", 0.3565, 0.868, 0.5672], ["O", 0.6602, 0.5977, 0.8912], ["O", 0.3657, 0.2861, 0.6299], ["O", 0.701, 0.6975, 0.6286], ["Ge", 0.2742, 0.5346, 0.6078], ["Si", 0.7133, 0.4571, 0.5372], ["O", 0.7829, 0.3454, 0.4258], ["O", 0.7487, 0.5817, 0.4543], ["O", 0.1083, 0.4598, 0.8756], ["O", 0.1642, 0.139, 0.416], ["O", 0.6965, 0.5367, 0.8228], ["O", 0.7867, 0.8368, 0.4505], ["O", 0.799, 0.5703, 0.5369], ["O", 0.6521, 0.1223, 0.4168], ["O", 0.7083, 0.3477, 0.7853], ["Ge", 0.3447, 0.7854, 0.5258], ["O", 0.7553, 0.7902, 0.9047], ["Ge", 0.2573, 0.9793, 0.5723], ["O", 0.6928, 0.2469, 0.7138], ["O", 0.3283, 0.4874, 0.9133], ["O", 0.0663, 0.6089, 0.7668], ["Ge", 0.6976, 0.921, 0.5356], ["O", 0.1099, 0.3672, 0.7743], ["O", 0.2666, 0.0618, 0.5319], ["O", 0.9896, 0.8311, 0.4993], ["O", 0.9594, 0.059, 0.6113], ["O", 0.1383, 0.4583, 0.9536], ["O", 0.2764, 0.0274, 0.9566], ["O", 0.7377, 0.3839, 0.5741], ["Si", 0.4321, 0.5769, 0.7649], ["Ge", 0.149, 0.8568, 0.6996], ["Ge", 0.1796, 0.526, 0.9122], ["O", 0.3391, 0.5268, 0.99], ["Ge", 0.9977, 0.203, 0.62], ["O", 0.4052, 0.042, 0.8957], ["O", 0.6893, 0.1725, 0.5912], ["O", 0.5806, 0.1279, 0.8433], ["Si", 0.3934, 0.9457, 0.7849], ["Ge", 0.5426, 0.0973, 0.8897], ["O", 0.5802, 0.493, 0.5333], ["O", 0.9979, 0.6708, 0.5693], ["Ge", 0.0381, 0.241, 0.7656], ["Si", 0.5013, 0.9273, 0.4804], ["O", 0.0379, 0.7573, 0.6982], ["O", 0.5409, 0.2224, 0.9151], ["Si", 0.6281, 0.5063, 0.8607], ["O", 0.3222, 0.0658, 0.7729], ["O", 0.3841, 0.5034, 0.5769], ["O", 0.5101, 0.816, 0.6765], ["O", 0.1257, 0.1931, 0.9847], ["Si", 0.5691, 0.1051, 0.587], ["O", 0.7161, 0.7181, 0.7071], ["O", 0.607, 0.7013, 0.9621], ["O", 0.5414, 0.4899, 0.7674], ["O", 0.6501, 0.3269, 0.6402], ["Ge", 0.3996, 0.436, 0.9531], ["Ge", 0.1306, 0.7358, 0.5724], ["O", 0.2503, 0.3311, 0.6964], ["Ge", 0.3651, 0.3799, 0.6689], ["O", 0.4379, 0.8676, 0.9466], ["Ge", 0.4086, 0.7775, 0.7103], ["Ge", 0.9484, 0.5643, 0.5382], ["O", 0.4931, 0.0615, 0.493], ["O", 0.4309, 0.6353, 0.7235]]}, "structure_after_r2scan": {"lattice_angstrom": [[11.592, 0.0, 0.0], [0.0, 11.592, 0.0], [0.0, 0.0, 36.093]], "sites_fractional": [["Ge", 0.0248, 0.0282, 0.4088], ["Ge", 0.208, 0.2581, 0.4146], ["Ge", 0.011, 0.5219, 0.39], ["Ge", 0.222, 0.7187, 0.4076], ["Ge", 0.5677, 0.9923, 0.3993], ["Ge", 0.7161, 0.2363, 0.3957], ["Ge", 0.4747, 0.4299, 0.4187], ["Ge", 0.8326, 0.6803, 0.4336], ["Ge", 0.1285, 0.3671, 0.3602], ["Sn", 0.3953, 0.1026, 0.3643], ["Ge", 0.1212, 0.8747, 0.3674], ["Sn", 0.4016, 0.6158, 0.37], ["Ge", 0.5976, 0.3791, 0.36], ["Sn", 0.8802, 0.1256, 0.3616], ["Ge", 0.657, 0.8554, 0.3555], ["Sn", 0.8128, 0.6735, 0.3619], ["Ge", 0.007, 0.2524, 0.3197], ["Ge", 0.243, 0.9909, 0.3238], ["Ge", 0.9981, 0.7548, 0.3248], ["Ge", 0.2587, 0.4988, 0.3241], ["Ge", 0.4984, 0.2463, 0.3196], ["Ge", 0.753, 0.9989, 0.3185], ["Ge", 0.5033, 0.7538, 0.3217], ["Ge", 0.7386, 0.4927, 0.3231], ["Ge", 0.125, 0.125, 0.2824], ["Ge", 0.375, 0.375, 0.2824], ["Ge", 0.125, 0.625, 0.2824], ["Ge", 0.375, 0.875, 0.2824], ["Ge", 0.625, 0.125, 0.2824], ["Ge", 0.875, 0.375, 0.2824], ["Ge", 0.625, 0.625, 0.2824], ["Ge", 0.875, 0.875, 0.2824], ["Ge", 0.0041, 0.9959, 0.2435], ["Ge", 0.2459, 0.2541, 0.2435], ["Ge", 0.0041, 0.4959, 0.2435], ["Ge", 0.2459, 0.7541, 0.2435], ["Ge", 0.5041, 0.9959, 0.2435], ["Ge", 0.7459, 0.2541, 0.2435], ["Ge", 0.5041, 0.4959, 0.2435], ["Ge", 0.7459, 0.7541, 0.2435], ["Ge", 0.125, 0.375, 0.2021], ["Sn", 0.375, 0.125, 0.2021], ["Ge", 0.125, 0.875, 0.2021], ["Sn", 0.375, 0.625, 0.2021], ["Ge", 0.625, 0.375, 0.2021], ["Sn", 0.875, 0.125, 0.2021], ["Ge", 0.625, 0.875, 0.2021], ["Sn", 0.875, 0.625, 0.2021], ["Ge", 0.0041, 0.2541, 0.1606], ["Ge", 0.2459, 0.9959, 0.1606], ["Ge", 0.0041, 0.7541, 0.1606], ["Ge", 0.2459, 0.4959, 0.1606], ["Ge", 0.5041, 0.2541, 0.1606], ["Ge", 0.7459, 0.9959, 0.1606], ["Ge", 0.5041, 0.7541, 0.1606], ["Ge", 0.7459, 0.4959, 0.1606], ["Ge", 0.125, 0.125, 0.1218], ["Ge", 0.375, 0.375, 0.1218], ["Ge", 0.125, 0.625, 0.1218], ["Ge", 0.375, 0.875, 0.1218], ["Ge", 0.625, 0.125, 0.1218], ["Ge", 0.875, 0.375, 0.1218], ["Ge", 0.625, 0.625, 0.1218], ["Ge", 0.875, 0.875, 0.1218], ["Ge", 0.9989, 0.9988, 0.0841], ["Ge", 0.2586, 0.2462, 0.0833], ["Ge", 0.996, 0.5017, 0.0865], ["Ge", 0.2488, 0.757, 0.0804], ["Ge", 0.4957, 0.0009, 0.0824], ["Ge", 0.7421, 0.2575, 0.0827], ["Ge", 0.5106, 0.4953, 0.0795], ["Ge", 0.7439, 0.753, 0.0815], ["Ge", 0.1249, 0.3777, 0.0525], ["Sn", 0.3426, 0.0938, 0.0365], ["Ge", 0.1193, 0.8862, 0.0429], ["Sn", 0.3938, 0.6396, 0.0354], ["Ge", 0.6328, 0.3726, 0.0364], ["Sn", 0.8692, 0.1258, 0.0415], ["Ge", 0.6248, 0.8862, 0.0423], ["Sn", 0.8544, 0.6018, 0.0407], ["Ge", 0.0105, 0.2649, 0.0107], ["Ge", 0.1433, 0.0333, 0.9904], ["Ge", 0.0132, 0.7293, 0.0146], ["Ge", 0.1703, 0.5001, 0.9993], ["Ge", 0.5033, 0.2202, 0.0082], ["Ge", 0.7206, 0.023, 0.9994], ["Ge", 0.5079, 0.7919, 0.9935], ["Ge", 0.7919, 0.4414, 0.9871], ["O", 0.4923, 0.1569, 0.5603], ["O", 0.9265, 0.7647, 0.9749], ["O", 0.8942, 0.2014, 0.752], ["O", 0.9089, 0.7817, 0.6285], ["O", 0.1627, 0.4009, 0.597], ["O", 0.3083, 0.4547, 0.7694], ["Ge", 0.1659, 0.4469, 0.7553], ["Si", 0.7477, 0.5704, 0.7186], ["Ge", 0.9768, 0.5183, 0.8551], ["Ge", 0.6359, 0.7473, 0.6661], ["O", 0.199, 0.7159, 0.5305], ["O", 0.5229, 0.968, 0.7911], ["O", 0.3075, 0.6658, 0.859], ["Ge", 0.8894, 0.8965, 0.4798], ["Ge", 0.1723, 0.0119, 0.7602], ["O", 0.4306, 0.638, 0.7955], ["Ge", 0.9181, 0.8991, 0.9533], ["O", 0.8747, 0.2413, 0.6199], ["O", 0.2442, 0.6303, 0.6033], ["Ge", 0.016, 0.8862, 0.6266], ["Ge", 0.6296, 0.3342, 0.6901], ["O", 0.4381, 0.6704, 0.5406], ["Si", 0.1815, 0.1633, 0.6844], ["O", 0.0772, 0.1855, 0.6563], ["Si", 0.6187, 0.0277, 0.8176], ["O", 0.1216, 0.4697, 0.7086], ["O", 0.5854, 0.9436, 0.9058], ["Ge", 0.729, 0.4295, 0.4595], ["O", 0.5355, 0.7583, 0.8533], ["O", 0.6646, 0.3686, 0.8814], ["O", 0.3336, 0.4686, 0.6512], ["O", 0.4074, 0.2648, 0.4958], ["O", 0.0787, 0.0803, 0.7916], ["Ge", 0.4466, 0.6395, 0.8436], ["O", 0.7015, 0.1073, 0.7914], ["Ge", 0.339, 0.0895, 0.6276], ["Si", 0.342, 0.947, 0.9346], ["O", 0.8788, 0.529, 0.7097], ["O", 0.7412, 0.3648, 0.5028], ["O", 0.979, 0.8638, 0.9103], ["O", 0.2598, 0.7469, 0.692], ["O", 0.3958, 0.2857, 0.9749], ["Ge", 0.7676, 0.781, 0.6114], ["O", 0.1308, 0.877, 0.7461], ["Si", 0.7399, 0.2636, 0.6105], ["O", 0.5906, 0.4756, 0.4482], ["Si", 0.0458, 0.7557, 0.8913], ["O", 0.6044, 0.1165, 0.9875], ["O", 0.1474, 0.5912, 0.3937], ["O", 0.4814, 0.3199, 0.695], ["O", 0.9594, 0.6635, 0.8718], ["O", 0.7687, 0.7905, 0.5636], ["Ge", 0.0158, 0.5732, 0.7221], ["Ge", 0.27, 0.8122, 0.8594], ["O", 0.7767, 0.9559, 0.9579], ["O", 0.8071, 0.9687, 0.5134], ["O", 0.9952, 0.3933, 0.5468], ["O", 0.6959, 0.9281, 0.8381], ["O", 0.4826, 0.4979, 0.8553], ["O", 0.3829, 0.836, 0.4857], ["Ge", 0.4441, 0.522, 0.5361], ["Ge", 0.7005, 0.6579, 0.933], ["O", 0.0704, 0.2057, 0.5751], ["O", 0.2217, 0.3391, 0.4562], ["O", 0.6118, 0.9619, 0.5683], ["O", 0.6932, 0.872, 0.6444], ["O", 0.2775, 0.0681, 0.6734], ["O", 0.1256, 0.8281, 0.5999], ["O", 0.7524, 0.3232, 0.956], ["O", 0.3266, 0.8545, 0.9013], ["O", 0.2073, 0.329, 0.5289], ["Si", 0.2951, 0.3491, 0.4946], ["Si", 0.1119, 0.3319, 0.5612], ["O", 0.1435, 0.6494, 0.0025], ["O", 0.6007, 0.8361, 0.5041], ["Ge", 0.644, 0.8424, 0.8752], ["O", 0.0305, 0.5696, 0.4977], ["O", 0.0778, 0.9146, 0.6705], ["O", 0.4035, 0.8297, 0.7493], ["O", 0.227, 0.0535, 0.5996], ["O", 0.9851, 0.7035, 0.4352], ["O", 0.3269, 0.8766, 0.8194], ["O", 0.1375, 0.6825, 0.9176], ["O", 0.795, 0.5576, 0.9519], ["O", 0.6609, 0.4748, 0.7025], ["O", 0.9958, 0.0045, 0.9767], ["Ge", 0.066, 0.7023, 0.4776], ["Ge", 0.4172, 0.1319, 0.5188], ["O", 0.9376, 0.3872, 0.9907], ["Ge", 0.7462, 0.219, 0.7629], ["O", 0.5432, 0.4367, 0.9468], ["Si", 0.6711, 0.4724, 0.7874], ["O", 0.3552, 0.4778, 0.4989], ["O", 0.478, 0.0347, 0.6224], ["O", 0.1211, 0.1222, 0.7255], ["O", 0.201, 0.7224, 0.4565], ["Ge", 0.6345, 0.3289, 0.9272], ["O", 0.5294, 0.9009, 0.4362], ["O", 0.3481, 0.2099, 0.4053], ["O", 0.7348, 0.5701, 0.7632], ["O", 0.9515, 0.998, 0.4505], ["O", 0.1218, 0.8195, 0.8584], ["O", 0.3366, 0.8914, 0.5599], ["O", 0.6294, 0.5884, 0.8972], ["O", 0.3619, 0.2416, 0.6281], ["O", 0.6864, 0.6601, 0.6285], ["Ge", 0.2836, 0.4861, 0.6057], ["Si", 0.7149, 0.4354, 0.5409], ["O", 0.7848, 0.3247, 0.4296], ["O", 0.8129, 0.5552, 0.4608], ["O", 0.1129, 0.4779, 0.8758], ["O", 0.1276, 0.1304, 0.4237], ["O", 0.6862, 0.521, 0.8288], ["O", 0.7882, 0.807, 0.4572], ["O", 0.8094, 0.5396, 0.5444], ["O", 0.6472, 0.1138, 0.417], ["O", 0.7367, 0.349, 0.786], ["Ge", 0.3418, 0.7799, 0.5289], ["O", 0.7459, 0.7749, 0.9041], ["Ge", 0.2001, 0.9878, 0.5521], ["O", 0.6832, 0.2251, 0.7194], ["O", 0.3267, 0.4906, 0.9187], ["O", 0.0677, 0.5595, 0.7692], ["Ge", 0.6966, 0.8928, 0.5361], ["O", 0.1115, 0.319, 0.7751], ["O", 0.2769, 0.0906, 0.5222], ["O", 0.9991, 0.8164, 0.5018], ["O", 0.9596, 0.0161, 0.6108], ["O", 0.1289, 0.4596, 0.9543], ["O", 0.218, 0.9802, 0.9516], ["O", 0.7234, 0.3473, 0.5753], ["Si", 0.4255, 0.5335, 0.7661], ["Ge", 0.1291, 0.8132, 0.7017], ["Ge", 0.1788, 0.5346, 0.915], ["O", 0.3327, 0.5148, 0.9946], ["Ge", 0.0002, 0.1604, 0.6149], ["O", 0.3891, 0.0646, 0.9148], ["O", 0.6744, 0.1428, 0.6046], ["O", 0.5487, 0.1037, 0.8484], ["Si", 0.396, 0.9202, 0.7829], ["Ge", 0.5264, 0.0788, 0.896], ["O", 0.5899, 0.4934, 0.5357], ["O", 0.0111, 0.6269, 0.5737], ["Ge", 0.0358, 0.1973, 0.7638], ["Si", 0.5034, 0.9053, 0.4802], ["O", 0.0212, 0.7102, 0.7037], ["O", 0.5737, 0.1961, 0.9204], ["Si", 0.6189, 0.4906, 0.8667], ["O", 0.3171, 0.0299, 0.7677], ["O", 0.3959, 0.4513, 0.576], ["O", 0.4915, 0.7698, 0.6764], ["O", 0.1231, 0.1872, 0.9867], ["Si", 0.5633, 0.075, 0.5887], ["O", 0.7107, 0.6981, 0.7053], ["O", 0.5983, 0.7053, 0.965], ["O", 0.5383, 0.453, 0.7733], ["O", 0.6813, 0.327, 0.6458], ["Ge", 0.3951, 0.4258, 0.957], ["Ge", 0.1417, 0.6996, 0.5758], ["O", 0.2474, 0.2814, 0.6961], ["Ge", 0.3603, 0.3299, 0.667], ["O", 0.4239, 0.8903, 0.9668], ["Ge", 0.3965, 0.7361, 0.7119], ["Ge", 0.9582, 0.536, 0.5389], ["O", 0.5033, 0.0397, 0.4924], ["O", 0.4244, 0.5946, 0.7256]]}, "definitions": "The barrier for holes is the channel's valence edge less the insulator's, and that for electrons is the insulator's conduction edge less the channel's. By our own rule, the glass's valence edge passes over one filled level for every 20 anions, which in oxides usually puts it 0.2 to 0.7 eV under the highest, and with nitrogen can put it further. Its conduction edge passes over up to as many empty levels that are spread over fewer than ten atoms.", "notes_on_the_results": {"caveats": ["The channel has next to no gap in this calculation, and any that the real one has would lower the barrier for electrons."]}, "run_times": ["r²SCAN and HSE06 on the channel's crystal in our DFT code (8 atoms): 55 s on 16 vCPUs (Intel Xeon).", "melt, quench and vibrations of the glass with PET-MAD, 6 runs (111 atoms): 1,515 to 1,641 s each on 4 vCPUs (AMD EPYC).", "r²SCAN relaxation of the glass in our DFT code, 6 runs (111 atoms): 100 to 684 s each on 16 vCPUs (AMD EPYC).", "levels of the glass in our DFT code, once with HSE06 and twice with dielectric-dependent PBE0, 6 runs (111 atoms): 326 to 715 s each on 16 vCPUs (AMD EPYC, Intel Xeon).", "melt and quench of the insulator on the channel with PET-MAD, 10 runs (254 atoms): 689 to 1,844 s each on 16 vCPUs (AMD EPYC, Intel Xeon).", "r²SCAN relaxation of the stack in our DFT code, 10 runs (254 atoms): 304 to 1,324 s each on 16 vCPUs (AMD EPYC, Intel Xeon)."]}